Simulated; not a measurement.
{"formula": "Pd2O3", "space_group": "Cmmm", "property": "magnetic ground state among collinear orders", "method": {"name": "r²SCAN", "program": "dft", "known_error": "On oxides and halides that come out as metals without a U in our tests, it told rightly whether a magnet has a net moment or is an antiferromagnet in 25 of 44, and gave moments to 32 of 38 that have no magnetic order. Its competing phases and elements may have used one too. Put on one zero, their energies agreed within 0.13 meV per atom in nine of ten, but about one magnetic run in fifty ended in another state."}, "notes": ["The moments are spins alone, and a site's is that within a sphere whose radius is about 0.4 of its atom's shortest bond.", "A label such as Pd1 counts that element's sites, in the structure's order.", "Without a U, r²SCAN can turn an insulating oxide or halide with moments into a metal.", "r²SCAN can give a metal moments that are too large, or that the real one lacks, and can choose the wrong order."], "caution": "Some of these results are doubtful; see the notes after them.", "structure": {"cell": {"a": 7.366, "b": 10.049, "c": 3.07}, "sites": [["Pd", "2a", 0, 0, 0], ["Pd", "2b", 0.5, 0, 0], ["Pd", "4f", 0.25, 0.25, 0.5], ["O", "4j", 0, 0.1411, 0.5], ["O", "8p", 0.1993, 0.3716, 0]], "relaxed_in": "r²SCAN", "starting_structure": "a calculated one from the Open Quantum Materials Database"}, "values": {"magnetic_order": "ferromagnetic", "kind_of_order_is_decided_in_this_method": false, "net_moment_μB_per_formula_unit": 0.14, "magnetisation_T": 0.029, "site_moments_μB": {"Pd1": 0.2}, "spin_polarisation_at_fermi_level_percent": -31, "list_of_orders": [{"order": "spins opposed in all of the Pd1–Pd1 pairs at 6.23 Å", "energy_meV_per_magnetic_atom": -0.2}, {"order": "parallel spins", "energy_meV_per_magnetic_atom": 0}, {"order": "spins opposed in half of the Pd1–Pd1 pairs at 6.23 Å", "energy_meV_per_magnetic_atom": 0.0}, {"order": "no moments", "energy_meV_per_magnetic_atom": 8.0}]}, "ground_state": {"method": "r²SCAN", "program": "dft", "energy_above_hull_meV_per_atom": 0}, "notes_on_the_results": {"notes": ["By their coarse meshes of k-points, the list's energies can be several meV off.", "The polarisation is averaged over about 0.1 eV, and is negative since it favours the minority spin.", "The magnetic order is undecided, since the lowest states are too close to rank with confidence. The values are for one of them.", "This is the lowest state found from ten collinear starts. The list's distances and energies, per magnetic atom, are from rougher runs with fewer k-points, on the structure relaxed from parallel spins. With the full k-points, and relaxed only where that promised a gain, the best other state lies 0.9 meV per magnetic atom higher. The atoms that count as magnetic here are 1/4 of the Pd."]}}